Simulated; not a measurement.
{"title": "The residual resistivity of Ir (fcc) with Cu on sites of Ir, 5.8 for each 100 of all its sites", "composition, at.%": {"Ir": 94.2, "Cu": 5.8}, "the perfect crystal": "Ir (fcc), Fm-3m (225)", "series": ["The residual resistivity of Ir (fcc) with Cu on sites of Ir", "The residual resistivity of Ir (fcc) with defects, about 6 for each 100 of all the crystal's sites", "The residual resistivity of metals with Cu on sites of the host, about 6 for each 100 of all the crystal's sites"], "method": "The Kubo–Greenwood formula, summed by our own script on the levels and velocities of plane-wave PAW DFT in VASP 6.6.1, in r²SCAN, PBEsol and LDA, all on structures that PBEsol relaxed at 400 eV on 2×2×2 k-points. Each method has one self-consistent run on each cell, on 8 other inequivalent k-points, at 400 eV, with a Gaussian smearing of 0.1 eV and the PBE PAW datasets Cu and Ir. The runs have no spin, and no moments were tried. A periodic cell conducts perfectly by itself, so each one's conductivity, as a mean over directions, was summed with an added scattering rate η of 0.1 to 0.5 eV (a Lorentzian's half width), and fitted to 1/(ρ + aη) + cη. The result is the cells' mean ρ, and the extrapolation is our own. The atoms are at rest, so it leaves out phonons, as well as grain boundaries, surfaces, spin–orbit coupling and localisation beyond the cell.", "structures found by": "Three supercells of different shapes each had 208 Ir sites. In each, 12 random Ir atoms were replaced by Cu. Each cell was shaken and relaxed on the learned potential PET-MAD, and PBEsol then relaxed its atoms and its cell. The disorder is frozen in, and wasn't annealed. We didn't calculate whether the crystal would hold so much, or would hold it in this form, so a real film may instead have other defects, clusters or a second phase.", "our tests": "We compared about 680 of our results with about 3 defects for each 100 sites, in PBEsol, with the dilute limit by another method and program, which they needn't match exactly. In hosts with ample carriers, about 530 defects with no spin gave a median of 0.99 times that limit, with four fifths between 0.78 and 1.22 times, and all between 0.3 and 2.5. Another 70 weak scatterers, whose limit is under 5 µΩ·cm, gave 0.8 to 2.3 times, and 34 that were run with spin 0.2 to 1.9. In semimetals and other hosts with few carriers, 46 gave 0.1 to 3.3 times. That leaves out the cases that we call unresolved and ten whose guests lay in another place, and no larger amount was compared. The functionals share these errors, so their spread is no bound on them.", "lab check": "This method narrowly passed its lab check on crystals. r²SCAN (or PBEsol, for three with moments) was off by a factor of 1.32 on average, where our limit for passing is 1.35, against the measured residual resistivities of 21 crystals with 2 to 26% of vacancies or solutes. It gave 0.6 to 1.3 times the measured value, but 3.5 times for one nitride whose perfect crystal is unstable. It put in the right order all ten pairs that differ only in amount, and whose measured values differ by over 20%. None had interstitials or exchanged atoms, and none was of NiAl, TiN, Ru, Mo, Rh or Ir.", "results": {"r²SCAN": {"the residual resistivity, in µΩ·cm": 21.3, "the same from each cell alone, µΩ·cm": [21.1, 22.2, 20.6], "the same from η of 0.2 to 0.6 eV, µΩ·cm": 21.9, "the same for the perfect crystal, which should give zero, µΩ·cm": 0.1, "states at the Fermi level, per eV and atom": 0.87, "the perfect crystal's states there": 0.81}, "PBEsol": {"the residual resistivity, in µΩ·cm": 20.6, "the same from each cell alone, µΩ·cm": [20.3, 21.6, 19.8], "the same from η of 0.2 to 0.6 eV, µΩ·cm": 21.2, "the same for the perfect crystal, which should give zero, µΩ·cm": 0.1, "states at the Fermi level, per eV and atom": 0.92, "the perfect crystal's states there": 0.84}, "LDA": {"the residual resistivity, in µΩ·cm": 20.5, "the same from each cell alone, µΩ·cm": [20.2, 21.5, 19.7], "the same from η of 0.2 to 0.6 eV, µΩ·cm": 21.1, "the same for the perfect crystal, which should give zero, µΩ·cm": 0.1, "states at the Fermi level, per eV and atom": 0.92, "the perfect crystal's states there": 0.84}}, "the methods' range, as % of their mean": 4, "the resistivity over the number of defects for each 100 of all the sites, µΩ·cm": {"r²SCAN": 3.7, "PBEsol": 3.6, "LDA": 3.6}, "each element's rough share of the states at the Fermi level within the atoms' spheres, in r²SCAN, %": {"Ir": 97, "Cu": 3}, "the relaxed cells, in PBEsol": {"density, g/cm³": 22.0, "the perfect crystal's density, g/cm³": 22.6, "swelling over the perfect crystal with as many sites, % by volume (unsure by 0.5 points or more)": -0.8, "the largest principal strain of any cell against the perfect crystal, at equal volumes, % (unsure by up to 2 points)": 0.0, "rms move of the atoms from their sites, Å": 0.02, "shortest and typical distance from an atom of the first element to the nearest of the second, Å": {"Cu–Cu": [2.61, 3.42], "Cu–Ir": [2.67, 2.69], "Ir–Ir": [2.66, 2.69]}}, "the first cell": {"vectors, Å": [[3.828, -9.556, 9.556], [3.822, -7.649, -11.469], [13.384, 5.733, 0.005]], "atoms, Å": [["Cu", 17.21, -11.48, -1.9], ["Cu", 9.56, -7.64, -5.73], ["Cu", 11.51, -11.48, 0.03], ["Cu", 15.29, -7.65, 0.0], ["Cu", 13.35, -11.49, 1.9], ["Cu", 7.67, -3.78, -7.67], ["Cu", 5.73, -9.56, -3.82], ["Cu", 15.3, -0.01, -3.81], ["Cu", 15.29, 0.0, -0.01], ["Cu", 7.65, -1.92, -1.91], ["Cu", 7.67, -3.82, 3.84], ["Cu", 9.53, -3.81, 5.72], ["Ir", 17.2, -3.83, -9.55], ["Ir", 17.2, -5.75, -7.64], ["Ir", 17.22, -7.65, -5.73], ["Ir", 15.29, -11.47, -3.81], ["Ir", 17.21, -9.56, -3.82], ["Ir", 19.13, -7.64, -3.81], ["Ir", 15.3, -13.38, -1.91], ["Ir", 19.11, -9.57, -1.91], ["Ir", 11.47, -5.74, -9.55], ["Ir", 13.38, -3.82, -9.55], ["Ir", 15.29, -1.9, -9.55], ["Ir", 9.57, -9.56, -7.64], ["Ir", 11.46, -7.65, -7.65], ["Ir", 13.37, -5.73, -7.64], ["Ir", 15.31, -3.82, -7.64], ["Ir", 9.58, -11.46, -5.74], ["Ir", 11.46, -9.55, -5.74], ["Ir", 13.38, -7.66, -5.74], ["Ir", 15.3, -5.73, -5.72], ["Ir", 17.22, -3.83, -5.73], ["Ir", 9.57, -13.38, -3.82], ["Ir", 11.48, -11.47, -3.82], ["Ir", 13.39, -9.56, -3.82], ["Ir", 15.3, -7.65, -3.81], ["Ir", 17.21, -5.73, -3.82], ["Ir", 9.55, -15.29, -1.91], ["Ir", 11.48, -13.37, -1.89], ["Ir", 13.4, -11.47, -1.91], ["Ir", 15.31, -9.56, -1.9], ["Ir", 17.21, -7.66, -1.91], ["Ir", 15.28, -11.46, 0.01], ["Ir", 17.2, -9.56, 0.0], ["Ir", 19.12, -7.65, 0.0], ["Ir", 5.74, -7.65, -9.56], ["Ir", 7.64, -5.72, -9.54], ["Ir", 9.57, -3.84, -9.56], ["Ir", 5.75, -9.56, -7.64], ["Ir", 7.66, -7.63, -7.64], ["Ir", 9.55, -5.72, -7.64], ["Ir", 11.46, -3.83, -7.65], ["Ir", 13.36, -1.91, -7.65], ["Ir", 15.29, 0.0, -7.64], ["Ir", 5.75, -11.47, -5.73], ["Ir", 7.66, -9.54, -5.72], ["Ir", 11.46, -5.75, -5.73], ["Ir", 13.38, -3.83, -5.74], ["Ir", 15.29, -1.93, -5.72], ["Ir", 7.66, -11.46, -3.82], ["Ir", 9.55, -9.55, -3.83], ["Ir", 11.48, -7.67, -3.82], ["Ir", 13.39, -5.74, -3.81], ["Ir", 15.31, -3.81, -3.81], ["Ir", 7.65, -13.38, -1.91], ["Ir", 9.57, -11.47, -1.92], ["Ir", 11.48, -9.57, -1.91], ["Ir", 13.38, -7.66, -1.91], ["Ir", 15.3, -5.74, -1.91], ["Ir", 17.21, -3.83, -1.91], ["Ir", 7.65, -15.29, 0.0], ["Ir", 9.57, -13.38, 0.01], ["Ir", 13.4, -9.56, 0.02], ["Ir", 17.21, -5.74, 0.0], ["Ir", 15.29, -9.56, 1.91], ["Ir", 17.2, -7.65, 1.91], ["Ir", 3.82, -7.64, -7.64], ["Ir", 5.75, -5.74, -7.64], ["Ir", 5.74, -7.66, -5.75], ["Ir", 7.64, -5.73, -5.74], ["Ir", 9.55, -3.83, -5.73], ["Ir", 11.46, -1.91, -5.74], ["Ir", 13.39, 0.0, -5.73], ["Ir", 7.64, -7.65, -3.84], ["Ir", 9.56, -5.73, -3.83], ["Ir", 11.46, -3.82, -3.83], ["Ir", 13.38, -1.91, -3.82], ["Ir", 5.75, -11.47, -1.92], ["Ir", 7.65, -9.55, -1.92], ["Ir", 9.56, -7.64, -1.93], ["Ir", 11.48, -5.76, -1.92], ["Ir", 13.37, -3.83, -1.91], ["Ir", 15.29, -1.91, -1.91], ["Ir", 7.67, -11.46, -0.01], ["Ir", 9.57, -9.56, -0.01], ["Ir", 11.49, -7.67, 0.0], ["Ir", 13.39, -5.75, 0.0], ["Ir", 15.29, -3.82, 0.0], ["Ir", 7.66, -13.38, 1.91], ["Ir", 9.57, -11.47, 1.91], ["Ir", 11.47, -9.57, 1.91], ["Ir", 13.39, -7.66, 1.91], ["Ir", 15.3, -5.73, 1.91], ["Ir", 17.21, -3.82, 1.91], ["Ir", 13.39, -9.55, 3.84], ["Ir", 15.3, -7.65, 3.81], ["Ir", 17.21, -5.75, 3.81], ["Ir", 3.83, -5.74, -5.73], ["Ir", 5.75, -3.83, -5.74], ["Ir", 7.65, -1.91, -5.73], ["Ir", 3.82, -7.65, -3.82], ["Ir", 5.72, -5.75, -3.83], ["Ir", 7.64, -3.83, -3.84], ["Ir", 9.56, -1.91, -3.84], ["Ir", 11.48, 0.01, -3.82], ["Ir", 13.39, 1.91, -3.82], ["Ir", 5.73, -7.65, -1.92], ["Ir", 7.64, -5.73, -1.91], ["Ir", 9.56, -3.83, -1.92], ["Ir", 11.47, -1.91, -1.91], ["Ir", 13.38, 0.0, -1.91], ["Ir", 5.73, -9.57, -0.01], ["Ir", 7.65, -7.65, -0.01], ["Ir", 9.57, -5.73, 0.0], ["Ir", 11.48, -3.82, 0.01], ["Ir", 13.39, -1.91, 0.0], ["Ir", 5.74, -11.48, 1.92], ["Ir", 7.66, -9.56, 1.91], ["Ir", 9.57, -7.65, 1.91], ["Ir", 11.47, -5.75, 1.92], ["Ir", 13.38, -3.83, 1.91], ["Ir", 15.29, -1.9, 1.91], ["Ir", 7.67, -11.48, 3.82], ["Ir", 9.56, -9.55, 3.83], ["Ir", 11.47, -7.65, 3.82], ["Ir", 13.38, -5.73, 3.82], ["Ir", 15.3, -3.82, 3.82], ["Ir", 13.38, -7.64, 5.74], ["Ir", 15.3, -5.73, 5.73], ["Ir", 17.22, -3.82, 5.75], ["Ir", 15.29, 1.9, -5.73], ["Ir", 3.82, -3.84, -3.83], ["Ir", 5.73, -1.92, -3.82], ["Ir", 7.64, -0.02, -3.82], ["Ir", 3.83, -5.73, -1.91], ["Ir", 5.74, -3.82, -1.91], ["Ir", 9.56, -0.01, -1.91], ["Ir", 11.47, 1.91, -1.91], ["Ir", 13.38, 3.81, -1.91], ["Ir", 3.82, -7.65, -0.02], ["Ir", 5.73, -5.73, 0.0], ["Ir", 7.65, -3.82, 0.02], ["Ir", 9.57, -1.93, 0.0], ["Ir", 11.48, 0.0, 0.01], ["Ir", 13.38, 1.91, 0.0], ["Ir", 5.75, -7.65, 1.91], ["Ir", 7.65, -5.73, 1.9], ["Ir", 9.56, -3.82, 1.93], ["Ir", 11.47, -1.91, 1.92], ["Ir", 13.39, 0.0, 1.91], ["Ir", 5.73, -9.56, 3.83], ["Ir", 7.65, -7.63, 3.82], ["Ir", 9.56, -5.74, 3.83], ["Ir", 11.46, -3.82, 3.83], ["Ir", 13.37, -1.91, 3.82], ["Ir", 15.3, 0.0, 3.81], ["Ir", 5.75, -11.48, 5.73], ["Ir", 7.65, -9.55, 5.74], ["Ir", 9.57, -7.63, 5.73], ["Ir", 11.47, -5.73, 5.74], ["Ir", 13.37, -3.83, 5.75], ["Ir", 15.3, -1.92, 5.73], ["Ir", 11.48, -7.67, 7.65], ["Ir", 13.38, -5.74, 7.65], ["Ir", 15.29, -3.82, 7.65], ["Ir", 1.93, -3.81, -1.91], ["Ir", 3.84, -1.91, -1.91], ["Ir", 5.74, 0.01, -1.9], ["Ir", 3.82, -3.83, 0.0], ["Ir", 5.74, -1.92, 0.0], ["Ir", 7.65, -0.02, 0.01], ["Ir", 9.56, 1.92, 0.01], ["Ir", 11.48, 3.82, 0.0], ["Ir", 3.82, -5.74, 1.9], ["Ir", 5.74, -3.82, 1.91], ["Ir", 7.64, -1.92, 1.91], ["Ir", 9.56, 0.0, 1.91], ["Ir", 11.47, 1.92, 1.92], ["Ir", 3.83, -7.64, 3.81], ["Ir", 5.74, -5.73, 3.82], ["Ir", 9.55, -1.9, 3.82], ["Ir", 11.47, 0.0, 3.83], ["Ir", 5.74, -7.64, 5.73], ["Ir", 7.65, -5.73, 5.73], ["Ir", 11.47, -1.91, 5.74], ["Ir", 5.74, -9.56, 7.64], ["Ir", 7.64, -7.63, 7.65], ["Ir", 9.57, -5.73, 7.65], ["Ir", 1.91, -1.93, 0.0], ["Ir", 3.83, 0.02, 0.01], ["Ir", 5.74, 1.92, 0.0], ["Ir", 1.92, -3.82, 1.91], ["Ir", 3.83, -1.91, 1.91], ["Ir", 5.74, 0.01, 1.92], ["Ir", 3.84, -3.82, 3.83], ["Ir", 3.83, -5.73, 5.74], ["Ir", 3.83, -7.64, 7.65], ["Ir", 17.2, -1.92, -11.46]]}, "run_times": ["relaxations with the learned potential PET-MAD, and not DFT, 4 runs (208 atoms): 18 to 38 s each on 4 vCPUs (AMD EPYC, Intel Xeon).", "PBEsol relaxation, in VASP, 4 runs (208 atoms): 1,807 to 6,029 s each on 32 vCPUs (AMD EPYC).", "r²SCAN single point with optical matrix elements, in VASP, 6 runs (208 atoms): 3,081 to 8,264 s each on 32 vCPUs (AMD EPYC, Intel Xeon).", "PBEsol single point with optical matrix elements, in VASP, 6 runs (208 atoms): 2,370 to 6,583 s each on 32 vCPUs (AMD EPYC).", "LDA single point with optical matrix elements, in VASP, 6 runs (208 atoms): 1,721 to 7,381 s each on 32 vCPUs (AMD EPYC, Intel Xeon)."]}